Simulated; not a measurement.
{"formula": "K2Sn2S5", "space_group": "C2/c", "property": "relaxed structure and ground state", "method": {"name": "r²SCAN0", "program": "dft", "in_general": "The crystal is relaxed with density functional theory in a plane-wave PAW code, using r²SCAN0, a hybrid of r²SCAN with a quarter of exact exchange, with spin. DFT starts from a learned potential's guess (PET-MAD or PET-OMat) where that lies near the starting structure, and from the starting structure too where the guess goes far. A few collinear magnetic orders are tried wherever a moment survives, and the relaxation keeps the starting symmetry unless such an order lowers it. All this is at 0 K, for perfectly ordered crystals, without zero-point energy, spin–orbit coupling, a Hubbard U or long-range dispersion forces. Here r²SCAN relaxes each crystal first and searches its magnetic orders. r²SCAN0 then relaxes it again on a coarser k-mesh, and its energy is corrected to the usual mesh by the change that r²SCAN shows between the two. In HSE06, where we tested it, that leaves an error of about 2 meV per atom in an insulator, and up to 20 in a metal. Where both functionals give a crystal no moments and a gap of over 0.15 eV, and r²SCAN shows that the coarser mesh displaces its structure, that is corrected in the same way."}, "structure": {"cell": {"a": 11.106, "b": 7.834, "c": 11.58, "beta": 108.45}, "sites": [["K", "8f", 0.2191, 0.1679, 0.3172], ["Sn", "8f", 0.0941, 0.3457, 0.9421], ["S", "4e", 0, 0.8125, 0.25], ["S", "8f", 0.0164, 0.3663, 0.1149], ["S", "8f", 0.197, 0.0531, 0.0374]], "relaxed_in": "r²SCAN0", "starting_structure": "a calculated one from the Materials Project", "before_relaxation": {"space_group": "C2/c", "cell": {"a": 11.124, "b": 7.84, "c": 11.684, "beta": 108.38}, "sites": [["K", "8f", 0.2193, 0.165, 0.3168], ["Sn", "8f", 0.0939, 0.3439, 0.9422], ["S", "4e", 0, 0.8164, 0.25], ["S", "8f", 0.0191, 0.3687, 0.1175], ["S", "8f", 0.1964, 0.0512, 0.0379]]}}, "values": {"volume_Å3_per_atom": 26.55, "density_g_per_cm3": 3.31, "formation_energy_eV_per_atom": -0.931, "band_gap_eV": 3.4, "least_direct_gap_eV": 3.62, "magnetic_order": "none"}, "notes_on_the_results": {"notes": ["Relaxed K₂Sn₂S₅: space group C2/c, 18 atoms in the primitive cell, 26.55 Å³ per atom, 3.31 g/cm³", "Neighbours: K has 9 S at 3.10 to 3.96 Å and 2 Sn at 3.85 and 3.95 Å. Sn has 5 S at 2.39 to 2.64 Å [SnS₅ trigonal bipyramid]. S1 has 2 Sn at 2.47 Å (120° apart) and 4 K (2 at 3.62 and 2 at 3.63 Å). S2 has 2 Sn at 2.42 and 2.55 Å (96° apart) and 4 K at 3.10 to 3.96 Å. S3 has 2 Sn at 2.39 and 2.64 Å (92° apart) and 3 K (1 at 3.16, 1 at 3.30 and 1 at 3.44 Å). The shortest Sn–Sn distance is 3.62 Å.", "Formation energy: −0.931 eV per atom, from bcc K (space group Im-3m), grey Sn (space group Fd-3m) and orthorhombic S₈ (space group Fddd).", "Magnetism: no moments.", "r²SCAN had relaxed the crystal to 26.86 Å³ per atom.", "Band gap (r²SCAN0): 3.40 eV, indirect, from the zone-boundary point k = (1, 0, 0) to Γ. The least direct gap is 3.62 eV, at Γ. On this structure r²SCAN's gap is 1.98 eV, and its least direct gap is 2.23 eV. Here k is in the reciprocal axes of the conventional cell."]}, "run_times": {"this_calculation": ["r²SCAN single point, 2 runs (18 atoms): 6 s (15 k-points) and 17 s (24 k-points, spin-polarised) on 4 vCPUs (AMD EPYC).", "r²SCAN single point, 2 runs (18 atoms, 96 k-points): 8 s each on 16 vCPUs (AMD EPYC).", "r²SCAN relaxation (18 atoms, 24 k-points, 5 steps): 7 s on 16 vCPUs (AMD EPYC).", "r²SCAN0 relaxation (18 atoms, 15 k-points, 7 steps): 2.4 min on 16 vCPUs (Intel Xeon).", "r²SCAN single point with band energies (18 atoms, 24 k-points, bands at 51 k-points): 8 s on 16 vCPUs (AMD EPYC).", "r²SCAN single point with band energies (18 atoms, 24 k-points, bands at 10 k-points): 9 s on 4 vCPUs (AMD EPYC).", "r²SCAN0 single point with band energies (18 atoms, 24 k-points, bands at 1 k-point): 21 s on 32 vCPUs (AMD EPYC).", "Together these used 60 vCPU-minutes."]}}